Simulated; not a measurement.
{"material": "amorphous AlNbO₄ on monolayer WS₂", "family": "amorphous insulators on monolayer channels", "design": {"channel": "WS2", "host": "Al", "guest": "Nb", "share": 0.5, "nitrogen": 0}, "what": "one periodic stack of amorphous AlNbO₄ and monolayer WS₂, with two interfaces", "formula": "Al20Nb20W12H8O84S24", "method": "A stack is periodic, with one perfect trigonal prismatic sheet of 12 formula units between the two faces of a film of the insulator. The film was melted and quenched alone by the learned potential PET-MAD, with every mass set to 25 u, and four hydrogens on each face, which extra anions balance (two H₂O in an oxide). Restraints kept it within 21 Å, the anions apart, and each hydrogen on an anion near its face. That potential, with D3's dispersion, laid the sheet on the film and set the stack's height. Then r²SCAN+rVV10 relaxed its atoms for up to about eight steps at Γ, and r²SCAN at one other k-point lined up the sheet and the film's middle by the potentials at their atoms. The insulator's edges are medians over 6 cells of the glass alone, which PET-MAD quenched and r²SCAN relaxed. They are from PBE0 with 1/ε∞ of exact exchange, in one snapshot of PET-MAD's zero-point and 300 K vibrations. The sheet is cut from the 2H crystal, as r²SCAN+rVV10 relaxes that. Its edges are the free sheet's in HSE06, each moved as spin–orbit coupling moves r²SCAN's. The code is our DFT code, but for the crystal, the spin–orbit shifts and the glass's ε∞, which are VASP's.", "check_against_measurements": {"summary": "This method failed its check, against 20 barriers for holes by photoemission on MoS₂ and WS₂ of one or more layers. A change of insulator was 1.31 eV off (root mean square), where 0.5 was allowed and predicting no change gives 1.28. The values were 1.0 eV off, and the worst, one each of TiO₂ and ZnO, 2.5 eV. Three changes of channel on silica were 0.95 eV off, against 0.57. Six conduction edges by internal photoemission were from 0.4 eV too low to 1.4 eV too high. These figures are from before hydrogen was tethered to the anions in the melt. The channel's gap, which the barrier for electrons subtracts, is unchecked, as are the density, the permittivity and the bonds.", "properties": {}}, "caveats": ["The barriers rest on the dipoles of the film's faces, which the potential and the assumed amount of hydrogen set, and the standard errors leave that out. The potential feels no long-range field, and nothing keeps a film unpolarised. So a stack's barriers are for the film's middle, between faces whose own can differ by 2 eV. An insulator that is grown on a sheet may meet it quite differently, and its screening of the sheet's gap isn't included.", "A stack has a gap if r²SCAN gives it over 0.3 eV at its one k-point. The others are averaged in, and the mean is unsound if they are the majority.", "By our own rule, a cell is partly crystallised if its cations' strongest Bragg peak is over half a perfect crystal's. Glassy ones have 0.15 to 0.4 of it, and some lie between.", "The hybrid's gaps of these glasses can miss those of real films by about 2 eV either way. Silica's is 9.9 eV against a measured 8.9 (Afanas'ev and Stesmans, 2000).", "The quick quench leaves defects in some films, such as molecules of water, or silicon with under four anions."], "against_photoemission": "This very pair wasn't compared. In the check's Al₂O₃ on monolayer WS₂, the barrier for holes is 0.32 eV above one group's measured value. This design may miss by another amount.", "this_stack": {"electron_barrier_ev": 0.144, "hole_barrier_ev": 3.634, "r2scan_gap_at_one_k_point_ev": 1.223}, "mean_of_all_stacks": {"electron_barrier_ev": 0.404, "hole_barrier_ev": 3.374, "percent_with_a_gap": 100.0}, "partly_crystallised": false, "strongest_bragg_peak_of_the_cations": 0.217, "closest_pair_across_without_hydrogen": {"atoms": "S–O", "angstrom": 3.07}, "hydrogens_on_no_anion": 0, "oxygens_with_two_or_more_hydrogens": 1, "quench_ps": 14.1, "structure_from_learned_potential": {"lattice_angstrom": [[10.97, 0.0, 0.0], [-5.485, 9.5, 0.0], [0.0, 0.0, 28.084]], "sites_fractional": [["W", 0.1633, 0.6622, 0.056], ["S", 0.8304, 0.329, 0.001], ["S", 0.831, 0.3287, 0.112], ["W", 0.3304, 0.9952, 0.0564], ["S", 0.9964, 0.6617, 0.0007], ["S", 0.9983, 0.6623, 0.1122], ["W", 0.1625, 0.161, 0.0568], ["S", 0.8295, 0.8272, 0.0007], ["S", 0.83, 0.8289, 0.1121], ["W", 0.3296, 0.495, 0.0566], ["S", 0.9976, 0.1622, 0.0007], ["S", 0.9951, 0.1609, 0.1115], ["W", 0.4971, 0.8291, 0.0562], ["S", 0.164, 0.4951, 0.0007], ["S", 0.1633, 0.4966, 0.1115], ["W", 0.4967, 0.3282, 0.057], ["S", 0.1636, 0.9954, 0.0011], ["S", 0.1637, 0.9948, 0.1121], ["W", 0.6639, 0.6619, 0.0567], ["S", 0.3294, 0.3273, 0.0018], ["S", 0.3292, 0.3286, 0.1123], ["W", 0.8297, 0.9943, 0.056], ["S", 0.4969, 0.6614, 0.0012], ["S", 0.4963, 0.6626, 0.1119], ["W", 0.6637, 0.1621, 0.0565], ["S", 0.3305, 0.829, 0.0006], ["S", 0.33, 0.8285, 0.1114], ["W", 0.8308, 0.4957, 0.0568], ["S", 0.497, 0.1627, 0.0012], ["S", 0.4969, 0.1611, 0.1122], ["W", 0.9963, 0.8278, 0.0565], ["S", 0.6634, 0.4946, 0.0015], ["S", 0.6635, 0.4954, 0.1124], ["W", 0.9969, 0.3286, 0.0562], ["S", 0.6634, 0.9957, 0.0006], ["S", 0.664, 0.9955, 0.1116], ["O", 0.8036, 0.2661, 0.6931], ["O", 0.4052, 0.9673, 0.7554], ["O", 0.4666, 0.5542, 0.8268], ["O", 0.0905, 0.3199, 0.2043], ["O", 0.4969, 0.9309, 0.2076], ["O", 0.617, 0.5962, 0.7253], ["O", 0.1522, 0.6061, 0.5426], ["Al", 0.3258, 0.488, 0.7877], ["Al", 0.9829, 0.3955, 0.683], ["O", 0.5555, 0.6563, 0.4869], ["O", 0.4287, 0.7928, 0.5745], ["O", 0.3074, 0.9278, 0.2739], ["O", 0.6646, 0.7423, 0.581], ["O", 0.1393, 0.281, 0.396], ["Nb", 0.1513, 0.7682, 0.4065], ["O", 0.7487, 0.1132, 0.7759], ["Al", 0.8268, 0.5254, 0.8182], ["Al", 0.6879, 0.9458, 0.7598], ["O", 0.1304, 0.074, 0.5079], ["O", 0.2358, 0.1191, 0.7365], ["O", 0.3052, 0.7735, 0.6914], ["Nb", 0.762, 0.3163, 0.4845], ["O", 0.9537, 0.8849, 0.5893], ["O", 0.9268, 0.4192, 0.5247], ["Nb", 0.784, 0.6803, 0.6063], ["O", 0.4527, 0.4316, 0.4317], ["O", 0.64, 0.8962, 0.5081], ["O", 0.9926, 0.0783, 0.7019], ["O", 0.878, 0.6121, 0.5692], ["Al", 0.0859, 0.4915, 0.488], ["Nb", 0.4716, 0.8387, 0.6518], ["Al", 0.4497, 0.5159, 0.6105], ["O", 0.8662, 0.1207, 0.6172], ["Nb", 0.7304, 0.8262, 0.461], ["Al", 0.0187, 0.905, 0.5313], ["Al", 0.4043, 0.993, 0.3279], ["O", 0.4232, 0.1471, 0.5634], ["O", 0.6495, 0.4214, 0.3642], ["O", 0.4046, 0.9674, 0.4903], ["Nb", 0.3864, 0.4609, 0.49], ["O", 0.3378, 0.3798, 0.7444], ["Nb", 0.3099, 0.1009, 0.5014], ["Al", 0.5345, 0.7341, 0.5434], ["O", 0.8657, 0.8158, 0.4957], ["O", 0.6544, 0.2655, 0.6042], ["O", 0.5885, 0.4841, 0.5952], ["Nb", 0.9539, 0.0274, 0.6388], ["Nb", 0.6625, 0.6813, 0.8136], ["O", 0.7184, 0.7829, 0.8638], ["O", 0.3982, 0.5484, 0.5556], ["O", 0.3782, 0.1741, 0.4423], ["O", 0.4876, 0.4555, 0.9094], ["O", 0.6564, 0.1782, 0.4323], ["O", 0.5647, 0.0022, 0.3261], ["O", 0.8283, 0.6602, 0.7835], ["O", 0.6646, 0.8399, 0.3317], ["Al", 0.9807, 0.5269, 0.5794], ["Nb", 0.4536, 0.3004, 0.383], ["O", 0.228, 0.7197, 0.7865], ["O", 0.1518, 0.1537, 0.6321], ["O", 0.362, 0.5921, 0.3712], ["O", 0.7678, 0.8422, 0.763], ["O", 0.8103, 0.833, 0.6627], ["O", 0.1542, 0.9019, 0.4411], ["O", 0.8228, 0.5106, 0.445], ["Nb", 0.5769, 0.0063, 0.468], ["O", 0.4047, 0.1361, 0.3501], ["Al", 0.2486, 0.4153, 0.3533], ["O", 0.9414, 0.3955, 0.622], ["Nb", 0.9541, 0.1988, 0.4126], ["O", 0.5842, 0.261, 0.7594], ["Al", 0.7714, 0.2145, 0.6303], ["O", 0.1373, 0.6317, 0.4465], ["Al", 0.3547, 0.81, 0.2399], ["O", 0.8398, 0.0983, 0.2673], ["O", 0.9947, 0.5852, 0.8429], ["O", 0.0181, 0.7846, 0.707], ["O", 0.1197, 0.1223, 0.2697], ["Al", 0.1198, 0.7147, 0.6852], ["O", 0.3668, 0.3555, 0.3409], ["O", 0.3433, 0.92, 0.621], ["Nb", 0.0391, 0.2229, 0.2644], ["O", 0.6995, 0.1482, 0.5171], ["O", 0.8498, 0.1463, 0.359], ["O", 0.4421, 0.1514, 0.6706], ["Al", 0.7412, 0.2524, 0.7528], ["O", 0.4712, 0.6591, 0.65], ["Nb", 0.1956, 0.2412, 0.696], ["O", 0.3219, 0.8462, 0.3691], ["Nb", 0.48, 0.7775, 0.3501], ["O", 0.9478, 0.345, 0.4452], ["O", 0.0482, 0.5515, 0.7163], ["O", 0.7303, 0.7111, 0.4088], ["O", 0.6819, 0.5118, 0.8475], ["Al", 0.5686, 0.3316, 0.5674], ["Al", 0.7314, 0.023, 0.3162], ["Al", 0.389, 0.7921, 0.7531], ["O", 0.5681, 0.8739, 0.42], ["O", 0.2155, 0.6844, 0.2077], ["O", 0.9773, 0.6856, 0.3687], ["Nb", 0.2476, 0.7899, 0.5708], ["O", 0.3765, 0.307, 0.5203], ["O", 0.3772, 0.6223, 0.7441], ["O", 0.1085, 0.6822, 0.6208], ["O", 0.601, 0.0309, 0.6324], ["Nb", 0.7919, 0.584, 0.394], ["O", 0.5371, 0.8352, 0.799], ["O", 0.1585, 0.4408, 0.8099], ["O", 0.7923, 0.5955, 0.6634], ["O", 0.6436, 0.369, 0.5105], ["Nb", 0.4123, 0.1266, 0.7346], ["Al", 0.4445, 0.5391, 0.7053], ["Al", 0.4866, 0.1025, 0.6167], ["O", 0.3957, 0.7426, 0.2909], ["O", 0.8556, 0.4116, 0.7817], ["O", 0.1719, 0.8838, 0.5365], ["O", 0.5677, 0.8823, 0.7102], ["Nb", 0.8208, 0.7223, 0.7169], ["O", 0.2101, 0.4358, 0.4806], ["O", 0.3638, 0.4017, 0.6581], ["O", 0.861, 0.0243, 0.4452], ["Nb", 0.0768, 0.5453, 0.7917], ["O", 0.1048, 0.3459, 0.6982], ["O", 0.1263, 0.3755, 0.3083], ["H", 0.1594, 0.5904, 0.2197], ["H", 0.2547, 0.9693, 0.2612], ["H", 0.5787, 0.9247, 0.2001], ["H", 0.1717, 0.3359, 0.1863], ["H", 0.4561, 0.485, 0.8809], ["H", 0.5379, 0.8803, 0.8285], ["H", 0.5285, 0.5386, 0.9291], ["H", 0.619, 0.4727, 0.8755]]}, "structure_after_r2scan": {"lattice_angstrom": [[10.97, 0.0, 0.0], [-5.485, 9.5, 0.0], [0.0, 0.0, 28.084]], "sites_fractional": [["W", 0.1533, 0.6374, 0.0534], ["S", 0.8198, 0.3037, 0.9979], ["S", 0.82, 0.303, 0.1097], ["W", 0.3199, 0.9703, 0.0535], ["S", 0.9859, 0.6365, 0.9977], ["S", 0.9873, 0.6369, 0.1097], ["W", 0.152, 0.1359, 0.054], ["S", 0.8195, 0.8025, 0.9977], ["S", 0.8198, 0.8035, 0.1096], ["W", 0.3191, 0.4699, 0.0538], ["S", 0.9865, 0.1365, 0.9977], ["S", 0.9845, 0.1354, 0.1093], ["W", 0.4861, 0.8037, 0.0532], ["S", 0.1531, 0.4699, 0.9976], ["S", 0.1526, 0.4713, 0.1092], ["W", 0.486, 0.3031, 0.0542], ["S", 0.1525, 0.9699, 0.9979], ["S", 0.153, 0.9693, 0.1097], ["W", 0.6533, 0.6368, 0.0539], ["S", 0.3182, 0.3019, 0.9987], ["S", 0.3186, 0.3032, 0.11], ["W", 0.8195, 0.9693, 0.0533], ["S", 0.4862, 0.6361, 0.9979], ["S", 0.4861, 0.6374, 0.1095], ["W", 0.653, 0.137, 0.0537], ["S", 0.3196, 0.804, 0.9973], ["S", 0.3199, 0.8037, 0.1091], ["W", 0.8204, 0.4702, 0.054], ["S", 0.4865, 0.1377, 0.9978], ["S", 0.4863, 0.1362, 0.1098], ["W", 0.9861, 0.8029, 0.0537], ["S", 0.6536, 0.4695, 0.9986], ["S", 0.6534, 0.4702, 0.1099], ["W", 0.9863, 0.3033, 0.0536], ["S", 0.6531, 0.9706, 0.9975], ["S", 0.6531, 0.9698, 0.109], ["O", 0.8017, 0.2736, 0.6929], ["O", 0.403, 0.9762, 0.7517], ["O", 0.4688, 0.5602, 0.8268], ["O", 0.1063, 0.3081, 0.2058], ["O", 0.5007, 0.9362, 0.2153], ["O", 0.6185, 0.5995, 0.7223], ["O", 0.1568, 0.614, 0.5438], ["Al", 0.3277, 0.4967, 0.7878], ["Al", 0.9809, 0.4024, 0.683], ["O", 0.5599, 0.6664, 0.4881], ["O", 0.4316, 0.8028, 0.5757], ["O", 0.3116, 0.9392, 0.278], ["O", 0.6664, 0.7501, 0.5825], ["O", 0.1447, 0.2844, 0.3976], ["Nb", 0.166, 0.7873, 0.4097], ["O", 0.7501, 0.1201, 0.7759], ["Al", 0.8272, 0.5295, 0.8189], ["Al", 0.6876, 0.9515, 0.7614], ["O", 0.1372, 0.0853, 0.5102], ["O", 0.2335, 0.1278, 0.7363], ["O", 0.3043, 0.7763, 0.6913], ["Nb", 0.7692, 0.3272, 0.4841], ["O", 0.9568, 0.8925, 0.591], ["O", 0.9333, 0.4279, 0.5246], ["Nb", 0.7869, 0.6859, 0.6063], ["O", 0.4644, 0.4448, 0.4334], ["O", 0.6452, 0.9065, 0.5099], ["O", 0.99, 0.0871, 0.7029], ["O", 0.8821, 0.6214, 0.5682], ["Al", 0.0934, 0.501, 0.4884], ["Nb", 0.4724, 0.8463, 0.653], ["Al", 0.454, 0.5257, 0.6109], ["O", 0.8633, 0.1271, 0.6178], ["Nb", 0.7363, 0.8367, 0.4628], ["Al", 0.0239, 0.9154, 0.5335], ["Al", 0.4172, 0.0059, 0.33], ["O", 0.4222, 0.1431, 0.5609], ["O", 0.6628, 0.4404, 0.365], ["O", 0.41, 0.9723, 0.4879], ["Nb", 0.394, 0.4697, 0.4916], ["O", 0.3392, 0.3884, 0.7441], ["Nb", 0.3113, 0.1009, 0.4999], ["Al", 0.5387, 0.7449, 0.5446], ["O", 0.8718, 0.8265, 0.4976], ["O", 0.6499, 0.2712, 0.6025], ["O", 0.5907, 0.491, 0.595], ["Nb", 0.9503, 0.0335, 0.64], ["Nb", 0.6643, 0.6849, 0.8155], ["O", 0.719, 0.7895, 0.8646], ["O", 0.4022, 0.5596, 0.5561], ["O", 0.3878, 0.1897, 0.4436], ["O", 0.4779, 0.431, 0.9055], ["O", 0.6633, 0.1889, 0.4322], ["O", 0.5739, 0.0084, 0.3276], ["O", 0.8284, 0.663, 0.7833], ["O", 0.6645, 0.8401, 0.332], ["Al", 0.983, 0.535, 0.5793], ["Nb", 0.4668, 0.3161, 0.3842], ["O", 0.228, 0.7294, 0.7854], ["O", 0.149, 0.1589, 0.6326], ["O", 0.3635, 0.5973, 0.3739], ["O", 0.7632, 0.8435, 0.7641], ["O", 0.8091, 0.8394, 0.664], ["O", 0.1709, 0.9244, 0.4445], ["O", 0.8316, 0.5262, 0.4463], ["Nb", 0.5854, 0.0165, 0.4677], ["O", 0.4263, 0.1531, 0.3526], ["Al", 0.2534, 0.4208, 0.3551], ["O", 0.9394, 0.4026, 0.6218], ["Nb", 0.9596, 0.2068, 0.4138], ["O", 0.5845, 0.2682, 0.7593], ["Al", 0.7691, 0.2233, 0.6298], ["O", 0.1482, 0.6476, 0.4488], ["Al", 0.3494, 0.8165, 0.2431], ["O", 0.855, 0.0993, 0.2698], ["O", 0.9963, 0.5926, 0.843], ["O", 0.0185, 0.7929, 0.7069], ["O", 0.1341, 0.1234, 0.2778], ["Al", 0.1194, 0.7216, 0.6858], ["O", 0.3764, 0.3669, 0.3425], ["O", 0.3412, 0.9265, 0.6229], ["Nb", 0.0533, 0.222, 0.267], ["O", 0.707, 0.1579, 0.5165], ["O", 0.8534, 0.1459, 0.3611], ["O", 0.4397, 0.163, 0.6696], ["Al", 0.7409, 0.2586, 0.7529], ["O", 0.4725, 0.6671, 0.6507], ["Nb", 0.194, 0.2491, 0.6958], ["O", 0.3361, 0.8619, 0.373], ["Nb", 0.4816, 0.7822, 0.3514], ["O", 0.9562, 0.3583, 0.4445], ["O", 0.0464, 0.5585, 0.7163], ["O", 0.7426, 0.7266, 0.4102], ["O", 0.6833, 0.5167, 0.8483], ["Al", 0.5593, 0.3359, 0.5644], ["Al", 0.7379, 0.0243, 0.3163], ["Al", 0.3899, 0.8012, 0.7532], ["O", 0.5799, 0.8826, 0.4216], ["O", 0.205, 0.6931, 0.2132], ["O", 0.9952, 0.706, 0.372], ["Nb", 0.249, 0.7968, 0.5724], ["O", 0.3935, 0.3208, 0.5238], ["O", 0.3827, 0.6326, 0.7448], ["O", 0.1091, 0.6883, 0.6213], ["O", 0.5994, 0.039, 0.6337], ["Nb", 0.8056, 0.601, 0.3946], ["O", 0.5341, 0.8479, 0.7999], ["O", 0.1603, 0.45, 0.8094], ["O", 0.7993, 0.6032, 0.6626], ["O", 0.6515, 0.3792, 0.5102], ["Nb", 0.4117, 0.1381, 0.7338], ["Al", 0.4441, 0.5456, 0.7051], ["Al", 0.4852, 0.1093, 0.6167], ["O", 0.3904, 0.7481, 0.2944], ["O", 0.8566, 0.4166, 0.7822], ["O", 0.1732, 0.8886, 0.537], ["O", 0.5683, 0.8894, 0.7112], ["Nb", 0.8197, 0.7272, 0.7176], ["O", 0.2161, 0.4423, 0.482], ["O", 0.362, 0.4093, 0.6574], ["O", 0.8652, 0.0357, 0.4487], ["Nb", 0.0779, 0.554, 0.7917], ["O", 0.105, 0.3555, 0.6983], ["O", 0.1316, 0.378, 0.3098], ["H", 0.1621, 0.5946, 0.22], ["H", 0.2593, 0.9827, 0.2664], ["H", 0.5483, 0.9179, 0.1901], ["H", 0.175, 0.3065, 0.1848], ["H", 0.4445, 0.4687, 0.8802], ["H", 0.534, 0.8928, 0.8294], ["H", 0.5115, 0.503, 0.9297], ["H", 0.6124, 0.4683, 0.8742]]}, "definitions": "The barrier for holes is the channel's valence edge less the insulator's, and that for electrons is the insulator's conduction edge less the channel's. By our own rule, the glass's valence edge passes over one filled level for every 20 anions, which in oxides usually puts it 0.2 to 0.7 eV under the highest, and with nitrogen can put it further. Its conduction edge passes over up to as many empty levels that are spread over fewer than ten atoms.", "run_times": ["r²SCAN and HSE06 on the channel in our DFT code, 2 runs (3 to 12 atoms): 22 to 28 s each on 16 vCPUs (AMD EPYC, Intel Xeon).", "melt, quench and vibrations of the glass with PET-MAD, 6 runs (108 atoms): 1,263 to 2,820 s each on 4 vCPUs (AMD EPYC, Intel Xeon).", "r²SCAN relaxation of the glass in our DFT code, 6 runs (108 atoms): 169 to 514 s each on 16 vCPUs (AMD EPYC, Intel Xeon).", "levels of the glass in our DFT code, once with HSE06 and twice with dielectric-dependent PBE0, 6 runs (108 atoms): 266 to 486 s each on 16 vCPUs (AMD EPYC, Intel Xeon).", "melt and quench of the film with PET-MAD, 16 runs (132 atoms): 2,175 to 5,385 s each on 4 vCPUs (AMD EPYC).", "relaxation of the sheet on the film with PET-MAD and D3, 16 runs (168 atoms): 297 to 723 s each on 4 vCPUs (AMD EPYC, Intel Xeon).", "r²SCAN+rVV10 relaxation of the stack in our DFT code, 16 runs (168 atoms): 68 to 136 s each on 16 vCPUs (AMD EPYC, Intel Xeon)."]}